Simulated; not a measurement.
{"formula": "SbN2Se2", "space_group": "C2/m", "property": "electric field gradients and quadrupole couplings", "method": {"name": "r²SCAN+rVV10", "program": "dft", "known_error": "In our tests on 74 crystals, 83 quadrupole couplings of various elements lay typically 10% from the measured ones, and within 25% four times in five, though small ones can be far off."}, "notes": ["The gradients are for atoms at rest. Vzz is the tensor's principal value of largest size. A coupling is the size of eQVzz/h, for the isotope's tabulated quadrupole moment Q (Stone, IAEA, INDC(NDS)-0833, 2021).", "Spin–orbit coupling is left out, which can move the gradients at and beside Sb. In our tests it moved some heavy elements' by next to nothing, and Bi's in Bi₂Se₃ by over half."], "caution": "Some of these results are doubtful; see the notes after them.", "structure": {"cell": {"a": 6.636, "b": 3.824, "c": 9.994, "beta": 82.52}, "sites": [["Sb", "2a", 0, 0, 0], ["N", "4i", 0.0557, 0, 0.5359], ["Se", "4i", 0.3661, 0, 0.8322]], "relaxed_in": "r²SCAN+rVV10", "starting_structure": "a calculated one from the Alexandria database"}, "values": {"sites": {"Sb": {"Vzz_1e21_V_per_m2": 2.01, "asymmetry": 0.08, "Vzz_axis": "at 52° to its shortest bond (to Se)", "isotope": "121Sb", "quadrupole_coupling_size_MHz": 26.4, "highest_NQR_line_MHz": 7.9}, "N": {"Vzz_1e21_V_per_m2": -11.4, "asymmetry": 0.01, "isotope": "14N", "quadrupole_coupling_size_MHz": 5.65, "highest_NQR_line_MHz": 4.25}, "Se": {"Vzz_1e21_V_per_m2": null}}}, "ground_state": {"method": "r²SCAN+rVV10", "program": "dft", "energy_above_hull_meV_per_atom": 59, "magnetic_order": "none"}, "notes_on_the_results": {"notes": ["In 10²¹ V/m², Vzz comes out as +0.33 (asymmetry 0.34) at Se. That isn't given as a value, since it changes much with the k-points.", "By Löwdin's projections, Sb's p orbital along the axis of Vzz holds 0.82 electrons, and the two across it 0.85 each on average. These counts move charge from anions to cations, so they compare only between sites with like neighbours, and to about 0.03 electron. In our tests an imbalance of under 0.2 electron followed the gradient poorly.", "At N, a coarser mesh of k-points may change the gradient by up to a quarter, or by 0.04 × 10²¹ V/m² where it is small."]}, "run_times": {"this_property": ["r²SCAN+rVV10 single point with electric field gradients, 2 runs (5 atoms): 10 s (3,087 k-points) and 17 s (1,600 k-points) on 16 vCPUs.", "r²SCAN+rVV10 single point (5 atoms, 676 k-points): 10 s on 16 vCPUs (Intel Xeon).", "Together these used 9.9 vCPU-minutes."]}}